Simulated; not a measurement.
{"formula": "Ba2Au3In5", "space_group": "Ibam", "property": "Bader charges", "method": {"name": "r²SCAN, with Bader's analysis of the density", "program": "our DFT code", "known_error": "In our tests on over 100 crystals, our DFT code's and VASP's mean charges of an element differed by 0.01 e in the median, and by about 0.3 e at most, in perchlorates, where our DFT code's match a calculation with all the electrons."}, "notes": ["Sites are numbered by element in the order of the structure's list, and are given only where an element's atoms differ by 0.05 e or more.", "A Bader charge is not an oxidation state: in a salt it's usually smaller, and in an alloy it also counts how the atoms share the space.", "Our own script averages the atoms' charges, and gives any maximum of the density on a bond between two like atoms of a non-metal or metalloid to those atoms.", "Electrons between the atoms, as in an electride, count as an atom's unless the density has a maximum there.", "The values leave out spin–orbit coupling."], "values": {"mean_charges_e": {"Ba": 1.31, "Au": -1.08, "In": 0.13}, "charges_of_unlike_sites_e": {"Au1": -0.92, "Au2": -1.17, "In1": 0.37, "In2": 0.04, "In3": 0.1}, "mean_basin_volumes_Å3": {"Ba": 28.0, "Au": 29.9, "In": 25.0}}, "structure": {"cell": {"a": 11.645, "b": 13.582, "c": 6.849}, "sites": [["Ba", "8j", 0.2463, 0.1266, 0], ["Au", "4a", 0, 0, 0.25], ["Au", "8j", 0.1319, 0.3789, 0], ["In", "4b", 0.5, 0, 0.25], ["In", "8g", 0, 0.2583, 0.25], ["In", "8j", 0.1312, 0.8819, 0]], "relaxed_in": "r²SCAN", "starting_structure": "a calculated one from the Alexandria database"}, "ground_state": {"method": "r²SCAN", "program": "our DFT code", "energy_above_hull_meV_per_atom": 12, "magnetic_order": "none"}, "run_times": {"this_property": ["Our DFT code, r²SCAN single point with Bader charges (20 atoms, 192 k-points): 33 s on 16 vCPUs (AMD EPYC)."]}}